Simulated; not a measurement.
{"formula": "K2TbIO6", "space_group": "Fm-3m", "property": "Bader charges", "method": {"name": "r²SCAN, with Bader's analysis of the density", "program": "our DFT code", "known_error": "In our tests on ten compounds of lanthanides with 4f in the core, our DFT code's charge on the lanthanide was 0.03 to 0.08 e higher than VASP's, and no other element's differed by more."}, "notes": ["A Bader charge is not an oxidation state: in a salt it's usually smaller, and in an alloy it also counts how the atoms share the space.", "Our own script averages the atoms' charges, and gives any maximum of the density on a bond between two like atoms of a non-metal or metalloid to those atoms.", "The values leave out spin–orbit coupling.", "The remaining notes are on the crystal's structure and ground state.", "Tb is calculated as trivalent, with its 4f electrons held in the core, so their moment and levels are left out. Its PAW file is pslibrary's, regenerated with an added f projector that was set by agreement with VASP.", "Tb's filled 4f level can really lie above the anions' bands, and narrow the gap greatly.", "The gap in r²SCAN is usually too narrow, unless a real 4f level lies inside it.", "The ground state's values with spin–orbit coupling are our DFT code's without it, plus the changes that VASP finds in r²SCAN, since our DFT code can't add it with our PAW files that hold 4f electrons in the core."], "values": {"mean_charges_e": {"K": 0.85, "Tb": 2.25, "I": 3.72, "O": -1.28}, "mean_basin_volumes_Å3": {"K": 17.0, "Tb": 13.7, "I": 8.2, "O": 14.1}}, "structure": {"cell": {"a": 8.25}, "sites": [["K", "8c", 0.25, 0.25, 0.25], ["Tb", "4a", 0, 0, 0], ["I", "4b", 0.5, 0.5, 0.5], ["O", "24e", 0.2723, 0, 0]], "relaxed_in": "r²SCAN", "starting_structure": "a calculated one from the Alexandria database"}, "ground_state": {"method": "r²SCAN", "program": "our DFT code", "energy_above_hull_meV_per_atom": 0, "magnetic_order_without_4f_moments": "none"}, "run_times": {"this_property": ["Our DFT code, r²SCAN single point with Bader charges (10 atoms, 7×7×7 k-mesh): 15 s on 4 vCPUs (Intel Xeon)."]}}